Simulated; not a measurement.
{"formula": "BaAuSnGe2", "space_group": "I4mm", "property": "optical response and colour of a metal", "method": {"name": "r²SCAN", "program": "dft", "known_error": "In our tests on 21 metals, its reflectance near 633 nm missed the measured one by 4 percentage points in the median, but by 19 to 28 in copper, TiN and AuAl₂, and in an earlier test by 38 in VN."}, "notes": ["The spectrum is that of independent particles, without local fields or spin–orbit coupling. The free electrons' damping isn't calculated, but taken as 0.1 eV. The transitions between bands are smeared by 0.1 eV, and their lifetimes, which would smooth peaks and dips, are left out.", "A reflectance is a flat surface's at normal incidence, and the colour is that of its mirror reflection in daylight. They and ε are means over polarisations. The film is free-standing and has that mean ε, and the sunlight is AM1.5G. The sphere is far smaller than the wavelength, and a value for a range is a mean over photon energy.", "r²SCAN puts the filled d bands of Au too high, so any transitions from them begin too low, in a true metal by some tenths of an eV.", "The lowest plasmon is taken as the first energy at which ε₁ rises through zero with an ε₂ under 2, or under 5 if that zero is sharp. The strongest peak of energy loss can lie far higher. Over 8 eV ε₁ often grazes zero, so the plasmon can be many eV wide, and another zero could have counted. Its energy hasn't been tested against measurement."], "values": {"unscreened_plasma_energy_of_free_electrons_eV": 4.84, "least_unscreened_plasma_energy_over_polarisations_eV": 2.65, "polarisation_of_plasmon_and_onset": "across c", "lowest_plasmon_eV": 11.49, "interband_onset_eV": null, "reflectance_percent": {"450 nm": 53, "550 nm": 52, "633 nm": 58, "650 nm": 60}, "permittivity_at_633_nm": {"ε1": -3.9, "ε2": 17}, "interband_ε2": {"0.5 eV": 51, "0.75 eV": 37, "1 eV": 26, "1.25 eV": 26, "1.5 eV": 22, "2 eV": 16, "3 eV": 15, "5 eV": 7.0}, "plasmonic_quality_−ε1/ε2_at_633_nm": 0.23, "colour_CIELAB": {"L*": 78, "a*": 3, "b*": 0, "C*": 3}, "sunlight_absorbed_by_an_opaque_piece_percent": 40, "daylight_through_a_10_nm_film_percent": 27, "width_of_hyperbolic_range_eV": 0.0, "absorption_of_a_small_sphere_in_water_um2_per_um3": {"400 to 700 nm": 15, "700 to 1350 nm": 4.0}, "mean_interband_ε2_from_800_to_2500_nm": 31}, "structure": {"cell": {"a": 4.828, "c": 10.641}, "sites": [["Ba", "2a", 0, 0, 0], ["Au", "2a", 0, 0, 0.3533], ["Sn", "2a", 0, 0, 0.6146], ["Ge", "4b", 0, 0.5, 0.2534]], "relaxed_in": "r²SCAN", "starting_structure": "a calculated one from the Open Quantum Materials Database"}, "ground_state": {"method": "r²SCAN", "program": "dft", "energy_above_hull_meV_per_atom": 37, "magnetic_order": "none"}, "notes_on_the_results": {"notes": ["The free electrons' plasma energy is 4.84 eV (5.6 across c and 2.7 along c). The plasmon is given for light polarised across c, where the crystal conducts best. With the transitions between bands, the lowest plasmon lies at 11.49 eV, where that polarisation's ε₁ rises through zero and ε₂, with the free electrons' part, is 0.81.", "Up to 8 eV, the mean ε₂ of the transitions between bands has a local peak of 51 at 0.5 eV. For light polarised across c, the ε₂ of the transitions between bands is already over 1 at 0.3 eV, the lowest energy that is looked at, so no onset is given. A clear window, in which it stays under 1 just above the plasmon, is looked for only where the plasmon lies under 5 eV.", "At 633 nm, by axis, ε is −7.3 + 16i across c and 2.9 + 20i along c. Depending on the polarisation, it reflects 61% across c and 51% along c, a contrast of 10 points.", "The absorption of a small sphere of it in water has no strong, clear peak between 0.5 and 5 eV, but rises to 81 μm² per μm³ by 5 eV. The sphere's plasmon needs ε₁ near −3.5 and a small ε₂.", "From 0.51 eV to 3.33 eV, ε₁ is negative for one polarisation and positive for another. But to count as hyperbolic it has to be larger in size than ε₂ in both, and no such range is 0.05 eV wide. Within that stretch it comes nearest at 0.78 eV, where ε is −43 + 54i across c and 10 + 12i along c."]}, "run_times": {"this_property": ["r²SCAN single point with independent-particle optics (5 atoms, 512 k-points, 77 bands, k·p interpolation between the k-points): 47 s on 4 vCPUs (AMD EPYC)."]}}